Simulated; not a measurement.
{"step": "the O vacancy + H₂ → 2 H on its cations", "site": "a vacancy of O", "place": "1.0 Å into the amorphous HfO₂ from interface 1, amorphous InGaZn₄O₇ under amorphous HfO₂", "stack": "amorphous HfO₂ on amorphous InGaZn₄O₇", "series": ["the reactions of one O vacancy (at O191, a vacancy of O) in a stack of amorphous HfO₂ on amorphous InGaZn₄O₇, by the reagent", "the step the O vacancy + H₂ → 2 H on its cations, at the O vacancy of amorphous HfO₂ in a stack of amorphous HfO₂ on amorphous InGaZn₄O₇, by its depth at interface 1, amorphous InGaZn₄O₇ under amorphous HfO₂"], "model": "The clean cell has 263 atoms and is 11.0 × 11.0 Å in the plane. It repeats 14 Å of amorphous InGaZn₄O₇ and 12 Å of amorphous HfO₂, with no vacuum. The periodic stack has 14 Å of amorphous InGaZn₄O₇ and 12 Å of amorphous HfO₂, with two abrupt interfaces and no hydrogen. Both glasses were melted and quenched together, with walls to keep their cations from mixing, on the learned potential NEP89, and then annealed on the learned potential PET-MAD, while a restraint kept the layers from polarising along the normal. This one was chosen from 10 that r²SCAN relaxed, by their energies, gaps, built-in fields and odd coordinations. r²SCAN aged it by keeping whichever of 560 local disturbances lowered it, and relaxed its atoms and its period at a fixed area. It is one model of many possible local structures.", "method": "Plane-wave PAW DFT in our DFT code, with waves that fade out about a cutoff of 510 eV and end at 561, the one k-point (¼, ¼, ¼) and 0.01 eV of Gaussian smearing. A model of springs sketched routes for this step, with its possible partners and the sides from which they meet. A learned potential followed those, and proposed 2 routes. The meta-GGA r²SCAN took a single point at each one's top, and relaxed the ends of the lowest 1, with all atoms free in a fixed lattice. It ran a climbing-image nudged elastic band of five inner images on 1 of them. The screened hybrid HSE06 then relaxed that route's ends and band again. The values in the double range-separated hybrid HISS are single points on HSE06's structures. The values in r²SCAN+rVV10 and the GGA RPBE are single points on r²SCAN's structures. The periodic images of each stage's fitted dipole are removed by this study's own model of layered dielectrics. Every functional's start, top and end were solved with a search for lower electronic states. This is one step at one site of one model, and another mechanism can be lower. The energies have no vibrations, tunnelling or temperature.", "known_errors": "Against 10 measured activation energies of H₂'s reaction with dangling bonds and of the H's loss, with zero-point terms, HSE06 was 0.35 eV off on average (16% of their size). That missed our marks, but beat predicting no change between like cases. The others' mean misses were: HISS 0.36 eV (17%), r²SCAN 0.39 eV (18%). At the Si and Ge of a channel, its barriers counted from H₂ in the gas were on average 0.33 eV too low (21%), and its energies to free an H atom 0.48 eV too high (18%). Some of the measured barriers count from H₂ dissolved in the oxide, which could move that first error by 0.1 eV (6%) either way. Those are all in Si, SiGe, SiC or SiO₂, and no other material's, passivant's or step's energy was checked. In 162 cases drawn at random, a wider search from another seed found a top over 0.1 eV lower in r²SCAN for 11, by up to 1.05 eV (65% of its barrier). In 124 cases, VASP's r²SCAN barrier on the same structures differed by 0.01 eV on average (0.9%). A site alone was relaxed once from the clean stack's structure, with no search for lower forms. ", "notes": ["The two paths differ in whether Hf169–O234 changes, so some of the functionals' spread may come from that."], "conventions": "The reaction energy is the end's less the start's. Each is this route's own local minimum, with the reactants or the products side by side, and their lowest form can lie well under it. Atoms keep their numbers in the clean stack, but for added ones and the site's own H, which follow those, and z runs across the layers. Each near atom is given in one periodic image, so a bond may cross the cell's edge. An IAO charge is an atom's charge in our DFT code's intrinsic atomic orbitals.", "bonds_in_HSE06": {"broken": ["Zn29–Hf150", "O119–Hf171", "Hf150–H264", "Hf164–O233", "Hf169–O234", "H264–H265"], "formed": ["Zn29–H264", "O82–Hf152", "Hf150–H265", "Hf167–H264", "Hf167–H265", "Hf171–O202"]}, "barrier_eV": {"HSE06": 0.15, "HISS": 0.2, "r²SCAN": 0.07, "r²SCAN+rVV10": 0.07, "RPBE": 0.12}, "reverse_barrier_eV": {"HSE06": 1.67, "HISS": 1.93, "r²SCAN": 1.57, "r²SCAN+rVV10": 1.54, "RPBE": 1.33}, "reaction_energy_eV": {"HSE06": -1.52, "HISS": -1.73, "r²SCAN": -1.5, "r²SCAN+rVV10": -1.47, "RPBE": -1.2}, "eV over the neutral site alone and H₂ in the gas": {"start": {"HSE06": 0.5, "HISS": 0.44, "r²SCAN": 0.4, "r²SCAN+rVV10": 0.27, "RPBE": 0.87}, "top": {"HSE06": 0.65, "HISS": 0.64, "r²SCAN": 0.47, "r²SCAN+rVV10": 0.34, "RPBE": 0.99}, "end": {"HSE06": -1.02, "HISS": -1.29, "r²SCAN": -1.1, "r²SCAN+rVV10": -1.2, "RPBE": -0.34}}, "agreement_of_the_functionals": {"spread_of_the_barrier": "0.13 eV, or 87% of HSE06's barrier", "all_give_the_reaction_energy_one_sign": true}, "paths": {"HSE06": {"distance_along_it_angstrom": [0.0, 0.75, 1.64, 2.46, 3.39, 4.84, 5.0], "uncorrected_energy_eV": [0.0, 0.01, 0.05, 0.15, -0.91, -1.52, -1.52], "lengths_angstrom": {"Zn29–Hf150": [3.16, 3.28, 3.47, 3.59, 3.63, 3.82, 3.82], "Zn29–H264": [3.05, 2.83, 2.61, 2.13, 1.58, 1.55, 1.55], "O82–Hf152": [3.01, 2.85, 2.71, 2.64, 2.56, 2.59, 2.6], "O119–Hf171": [2.68, 2.77, 3.02, 3.05, 3.06, 3.06, 3.07], "Hf150–H264": [2.45, 2.42, 2.35, 2.29, 2.48, 3.33, 3.4], "Hf150–H265": [2.5, 2.57, 2.5, 2.28, 2.01, 1.97, 1.97], "Hf164–O233": [2.51, 2.59, 2.88, 2.92, 2.9, 2.97, 3.01], "Hf167–H264": [2.77, 2.5, 2.3, 2.1, 2.02, 2.09, 2.11], "Hf167–H265": [2.78, 2.61, 2.41, 2.17, 1.99, 1.98, 1.98], "Hf169–O234": [2.36, 2.76, 2.93, 2.96, 2.91, 2.85, 2.85], "Hf171–O202": [3.04, 2.93, 2.69, 2.64, 2.64, 2.66, 2.65], "H264–H265": [0.75, 0.76, 0.78, 0.88, 1.71, 2.31, 2.33]}}, "r²SCAN": {"distance_along_it_angstrom": [0.0, 1.14, 2.13, 2.76, 3.4, 4.6, 4.76], "uncorrected_energy_eV": [0.0, 0.02, 0.07, -0.45, -1.12, -1.5, -1.51], "lengths_angstrom": {"Zn29–Hf150": [3.18, 3.46, 3.62, 3.57, 3.74, 3.81, 3.82], "Zn29–H264": [2.91, 2.69, 2.15, 1.66, 1.54, 1.53, 1.53], "O82–Hf152": [3.03, 2.78, 2.67, 2.63, 2.56, 2.62, 2.62], "O119–Hf171": [2.72, 2.91, 3.02, 3.03, 3.05, 3.02, 3.06], "Hf150–H264": [2.43, 2.36, 2.31, 2.4, 2.63, 3.35, 3.39], "Hf150–H265": [2.54, 2.5, 2.28, 2.08, 1.99, 1.97, 1.97], "Hf164–O233": [2.54, 2.76, 2.9, 2.89, 2.87, 2.94, 2.99], "Hf167–H264": [2.64, 2.36, 2.12, 2.03, 2.0, 2.1, 2.11], "Hf167–H265": [2.76, 2.47, 2.2, 2.04, 1.98, 1.98, 1.98], "Hf171–O202": [3.01, 2.79, 2.66, 2.66, 2.64, 2.69, 2.65], "H264–H265": [0.76, 0.77, 0.86, 1.37, 1.88, 2.32, 2.33]}}}, "hydrogen's_vibrations_in_r²SCAN": {"moving_atoms_with_all_others_held": ["H264", "H265"], "harmonic_modes_per_cm": {"start": [227, 394, 490, 614, 732, 4136], "top": ["327i", 554, 803, 1064, 1473, 2543], "end": [497, 734, 871, 913, 1705, 1955], "H₂ in the gas": [4437]}, "zero_point_energy_to_add_eV": {"barrier": {"H": -0.01, "D": -0.007}, "top_over_H₂_in_the_gas": {"H": 0.12, "D": 0.09}, "reverse_barrier": {"H": -0.015, "D": -0.01}, "reaction_energy": {"H": 0.005, "D": 0.004}}}, "rates": {"about": "Estimates as (kT/h) exp(−barrier/kT), with any zero-point term above, and with no entropy or tunnelling. They are for atoms that already lie as at that end, so the supply of a reactant isn't in them. A barrier under 0.15 eV has none, nor has a path with no top between its ends, or an end that is held or that lies over a dip. The isotope ratio is from the harmonic partition functions of the modes above. An error of 0.1 eV is a factor of 18 at 125 °C, and of 6 at 400 °C.", "forward at 125 °C": {"log10_per_second": {"HISS": 10.5}, "rate_over_that_with_D_for_every_moving_H": 1.8}, "forward at 400 °C": {"log10_per_second": {"HISS": 11.7}, "rate_over_that_with_D_for_every_moving_H": 1.8}, "reverse at 125 °C": {"log10_per_second": {"HSE06": -8.0, "HISS": -11.3, "r²SCAN": -6.8, "r²SCAN+rVV10": -6.4, "RPBE": -3.7}, "spread_in_decades": 7.6, "rate_over_that_with_D_for_every_moving_H": 1.3}, "reverse at 400 °C": {"log10_per_second": {"HSE06": 0.8, "HISS": -1.2, "r²SCAN": 1.5, "r²SCAN+rVV10": 1.7, "RPBE": 3.3}, "spread_in_decades": 4.5, "rate_over_that_with_D_for_every_moving_H": 1.3}}, "electrons_in_HSE06": {"gap of amorphous InGaZn₄O₇, eV": 2.47, "start": {"iao_charges": {"H264": 0.0, "H265": 0.05, "Zn29": 0.9, "Hf167": 1.25, "Hf150": 1.37}, "localised orbitals over the valence edge of amorphous InGaZn₄O₇": [{"eV": 1.97, "spin": "both", "filling": 1.0, "largest_shares": {"Zn29": 0.37, "Hf167": 0.1, "Hf150": 0.07}}, {"eV": 5.28, "spin": "both", "filling": 0.0, "largest_shares": {"Hf167": 0.08, "Hf150": 0.06, "Zn29": 0.05, "In14": 0.02}}]}, "top": {"iao_charges": {"H264": -0.06, "H265": -0.03, "Zn29": 0.97, "Hf167": 1.19, "Hf150": 1.49}, "localised orbitals over the valence edge of amorphous InGaZn₄O₇": [{"eV": 2.25, "spin": "both", "filling": 1.0, "largest_shares": {"Zn29": 0.29, "H264": 0.13, "H265": 0.09, "Hf167": 0.08}}, {"eV": 5.39, "spin": "both", "filling": 0.0, "largest_shares": {"Zn29": 0.07, "Hf150": 0.05, "H265": 0.04, "H264": 0.04}}]}, "end": {"iao_charges": {"H264": -0.42, "H265": -0.35, "Zn29": 1.4, "Hf167": 1.37, "Hf150": 1.53}, "localised orbitals over the valence edge of amorphous InGaZn₄O₇": [{"eV": 0.26, "spin": "both", "filling": 1.0, "largest_shares": {"O241": 0.11, "O192": 0.1, "H265": 0.1, "H264": 0.09}}]}}, "ends_in_HSE06": {"start": [{"atom": "H264", "bonds_angstrom": {"H265": 0.755, "Hf150": 2.448}, "bond_angles_degrees": [85.6]}, {"atom": "H265", "bonds_angstrom": {"H264": 0.755}}, {"atom": "Zn29", "bonds_angstrom": {"O243": 2.03, "O68": 2.245, "O116": 2.28, "Hf167": 3.004, "Hf150": 3.162}}, {"atom": "Hf167", "bonds_angstrom": {"O117": 2.04, "O199": 2.067, "O241": 2.075, "O129": 2.082, "O192": 2.137, "Zn29": 3.004}}, {"atom": "Hf150", "bonds_angstrom": {"O239": 2.01, "O80": 2.024, "O195": 2.086, "O245": 2.168, "O196": 2.354, "H264": 2.448, "O234": 2.7, "Zn29": 3.162}}], "end": [{"atom": "H264", "bonds_angstrom": {"Zn29": 1.547, "Hf167": 2.108}, "bond_angles_degrees": [124.4]}, {"atom": "H265", "bonds_angstrom": {"Hf150": 1.972, "Hf167": 1.984}, "bond_angles_degrees": [136.3]}, {"atom": "Zn29", "bonds_angstrom": {"H264": 1.547, "O68": 1.962, "O243": 1.996, "O116": 2.06}, "bond_angles_degrees": [82.2, 89.4, 102.3, 106.8, 122.5, 138.9]}, {"atom": "Hf167", "bonds_angstrom": {"H265": 1.984, "O199": 2.066, "O129": 2.089, "O117": 2.105, "H264": 2.108, "O241": 2.117, "O192": 2.18}}, {"atom": "Hf150", "bonds_angstrom": {"H265": 1.972, "O239": 2.033, "O80": 2.063, "O195": 2.117, "O245": 2.27, "O196": 2.299, "O234": 2.346}}]}, "near_atoms_in_HSE06_angstrom": {"start": {"H265": [-0.7, -0.1, 0.62], "H264": [-0.64, -0.5, -0.01], "Hf167": [0.63, 1.78, -0.93], "Hf150": [1.42, -1.39, 0.96], "O192": [-1.35, 2.06, -0.17], "O80": [1.03, 0.23, 2.11], "O195": [-0.11, -2.75, 0.54], "O129": [-0.57, 1.22, -2.54], "O199": [0.91, 2.72, 0.89], "Zn29": [1.51, -0.82, -2.14], "O236": [-2.0, -1.64, -1.62], "O234": [3.3, 0.53, 0.69], "O71": [-3.18, 0.07, 0.81], "O243": [0.96, -2.75, -1.82], "Zn24": [-1.26, -0.54, -3.23], "Hf175": [-0.86, -3.3, -1.28], "O251": [-1.68, 0.81, 3.04], "Zn26": [-2.26, 2.16, -1.99], "O196": [0.36, -2.19, 2.91], "O245": [3.07, -2.21, -0.18], "O241": [2.53, 2.25, -1.61], "O117": [0.26, 3.74, -1.39], "O233": [-1.65, 3.37, 2.35], "O239": [2.91, -1.75, 2.27], "O68": [0.48, -1.2, -4.1], "O116": [3.2, -2.06, -3.05], "O82": [0.74, 1.55, 4.4], "Zn36": [0.82, -3.14, -3.84], "Zn46": [4.47, -0.86, -2.31], "Zn32": [2.13, 4.35, -1.68], "Hf169": [4.54, 1.89, -0.79], "O122": [1.74, 1.43, -4.75], "Ga9": [3.18, 2.06, -3.72], "O91": [4.51, 1.05, -2.87], "Hf164": [-3.63, 4.6, 3.29], "Hf171": [0.96, -1.35, 6.89], "Hf152": [-0.44, 1.7, 7.17], "O119": [1.59, 1.26, 7.09], "O202": [0.42, -3.1, 9.3]}, "top, those over 0.1 Å from the start": {"H265": [0.0, 0.0, 0.0], "H264": [0.5, -0.28, -0.66], "Hf167": [0.72, 1.77, -1.04], "Hf150": [1.46, -1.32, 1.14], "O80": [0.98, 0.27, 2.36], "O195": [-0.12, -2.63, 0.57], "O199": [0.99, 2.68, 0.81], "Zn29": [1.62, -0.78, -2.41], "O234": [2.95, 0.27, 0.71], "O251": [-1.79, 0.68, 3.01], "O241": [2.65, 2.31, -1.64], "O233": [-1.37, 3.2, 2.3], "O239": [2.93, -1.78, 2.38], "O82": [0.6, 1.5, 4.68], "Hf169": [4.71, 2.03, -0.9], "Hf171": [0.8, -1.57, 6.97], "O119": [1.64, 1.36, 7.14], "O202": [0.36, -3.04, 9.12]}, "end, those over 0.1 Å from the start": {"H265": [0.45, -0.1, -0.2], "H264": [2.05, 0.28, -1.84], "Hf167": [0.76, 1.7, -0.97], "Hf150": [1.36, -1.27, 1.1], "O192": [-1.25, 1.97, -0.19], "O80": [0.99, 0.3, 2.38], "O129": [-0.47, 1.12, -2.56], "O199": [1.02, 2.71, 0.81], "Zn29": [1.58, -0.92, -2.7], "O234": [3.02, 0.35, 0.71], "O243": [0.96, -2.63, -1.88], "Zn24": [-1.42, -0.5, -3.19], "O251": [-1.83, 0.64, 2.95], "Zn26": [-2.17, 2.14, -1.95], "O241": [2.67, 2.38, -1.6], "O233": [-1.31, 3.16, 2.31], "O68": [0.45, -1.27, -4.26], "O82": [0.58, 1.53, 4.7], "Zn36": [0.77, -3.25, -3.89], "Hf169": [4.69, 2.03, -0.87], "O91": [4.59, 1.11, -2.92], "Hf164": [-3.73, 4.63, 3.31], "Hf171": [0.79, -1.56, 6.96], "O119": [1.64, 1.38, 7.15], "O202": [0.34, -3.04, 9.11]}}, "run_times": ["r²SCAN relaxation in our DFT code (263 atoms): 108 s on 16 vCPUs (AMD EPYC).", "r²SCAN single point with a search for lower states in our DFT code, 5 runs (262 to 264 atoms): 173 to 717 s each on 32 vCPUs (AMD EPYC).", "sketches of the reaction's routes from a model of springs: 5 s on 2 vCPUs (AMD EPYC).", "searches for saddles and their ends with a learned potential, and not DFT (264 atoms): 100 s on one shared H100.", "r²SCAN single point in our DFT code, 2 runs (264 atoms): 84 to 200 s each on 16 vCPUs (AMD EPYC).", "r²SCAN relaxation of a reaction's end in our DFT code, 3 runs (262 to 264 atoms): 264 to 373 s each on 16 vCPUs (AMD EPYC, Intel Xeon).", "r²SCAN elastic band in our DFT code (264 atoms): 1,178 s on 32 vCPUs (AMD EPYC).", "HSE06 relaxation in our DFT code (263 atoms): 42 s on one H200.", "HSE06 single point with a search for lower states in our DFT code (263 atoms): 1,211 s on 32 vCPUs (AMD EPYC).", "HSE06 relaxation of a reaction's end in our DFT code (264 atoms): 34 s on one H100.", "HSE06 relaxation of a reaction's end in our DFT code, 2 runs (262 to 264 atoms): 26 to 33 s each on one H200.", "HSE06 elastic band in our DFT code (264 atoms): 187 s on one H100.", "HSE06 single point with a search for lower states in our DFT code, 4 runs (262 to 264 atoms): 65 to 70 s each on one H200.", "HISS single point with a search for lower states in our DFT code, 4 runs (262 to 264 atoms): 86 to 119 s each on one H200.", "HISS single point with a search for lower states in our DFT code (263 atoms): 1,617 s on 32 vCPUs (AMD EPYC).", "RPBE single point with a search for lower states in our DFT code, 5 runs (262 to 264 atoms): 125 to 136 s each on 32 vCPUs (AMD EPYC, Intel Xeon).", "r²SCAN+rVV10 single point with a search for lower states in our DFT code, 5 runs (262 to 264 atoms): 150 to 482 s each on 32 vCPUs (AMD EPYC, Intel Xeon).", "r²SCAN displacements of hydrogen in our DFT code, 3 runs (264 atoms): 643 to 782 s each on 16 vCPUs (AMD EPYC)."]}